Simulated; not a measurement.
{"formula": "CdGaSbTe", "space_group": "R3m", "property": "band gap under pressure", "method": {"name": "r²SCAN+rVV10, from cells of slightly less and more volume with the shape and atoms relaxed, at 0 K", "program": "dft", "known_error": "In our tests of r²SCAN on nine mostly stiff crystals without moments, the gap's dE/d ln V was on average 1.0 eV from the measured one and its dE/dP 7 meV per GPa, though a soft crystal's error per GPa can be many times that."}, "notes": ["The remaining notes are on the crystal's structure and ground state.", "The ground state's two gaps alone don't show whether spin–orbit coupling has inverted the bands.", "Without spin–orbit coupling, a narrow gap in r²SCAN+rVV10 of a compound of Sb, Te, Hg or Tl can be too wide as well as too narrow.", "With spin–orbit coupling a gap in r²SCAN+rVV10 is usually too narrow, unless the bands are inverted, so it needn't be nearer the real one than the gap without."], "caution": "Some of these results are doubtful; see the notes after them.", "values": {"gap_slope_with_pressure_meV_per_GPa": 102, "gap_slope_with_log_volume_eV": -4.9, "least_direct_gap_slope_with_log_volume_eV": -4.9, "hydrostatic_bulk_modulus_GPa": 47.8}, "structure": {"cell": {"a": 4.419, "c": 22.231}, "sites": [["Cd", "3a", 0, 0, 0], ["Ga", "3a", 0, 0, 0.4945], ["Sb", "3a", 0, 0, 0.1249], ["Te", "3a", 0, 0, 0.6143]], "relaxed_in": "r²SCAN+rVV10", "starting_structure": "a calculated one, made by putting other elements into a structure from the Materials Project or the Crystallography Open Database and relaxing it with the learned potential PET-OMat"}, "ground_state": {"method": "r²SCAN+rVV10", "program": "dft", "energy_above_hull_meV_per_atom": 42, "band_gap_eV": 0.33, "band_gap_with_spin_orbit_eV": 0.09, "magnetic_order": "none"}, "notes_on_the_results": {"notes": ["With 1% less and more volume (steps of 0.01 in ln V), and the shape and atoms relaxed, the pressure changes by +0.49 and −0.47 GPa, which is a bulk modulus of 47.8 GPa. Each 1% of volume changes a by 0.36% and c by 0.28%.", "The r²SCAN+rVV10 gap changes by +49 meV when squeezed and by −49 meV when stretched, so dE/d ln V is −4.90 eV and dE/dP is 102.5 meV per GPa.", "The gap stays direct, so the least direct gap has nearly the same slope.", "Spin–orbit coupling more than halves the gap in r²SCAN+rVV10, so these values, which leave it out, may be far off."]}, "run_times": {"this_property": ["r²SCAN+rVV10 relaxation in a fixed cell, 5 runs (4 atoms, 338 k-points): from 8 s (1 step) to 20 s (4 steps) on 4 vCPUs (AMD EPYC), summing to 69 s.", "r²SCAN+rVV10 single point with band energies, 3 runs (4 atoms, 196 k-points, bands at 39 k-points): 10 to 11 s each on 4 vCPUs (AMD EPYC), summing to 31 s.", "Together these used 6.7 vCPU-minutes."]}}